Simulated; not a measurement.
{"formula": "YAuSb", "space_group": "P6_3/mmc", "property": "Mössbauer parameters", "of": {"nucleus": "197Au"}, "method": {"name": "r²SCAN", "program": "dft", "known_error": "Those of linear gold(I) were 11 to 38% too small, and those of square-planar gold(III) up to 1.9 mm/s off, most of all where the measured one is near zero."}, "notes": ["Spin–orbit coupling is left out, which can move the gradients at and beside Au and Sb. In our tests it moved some heavy elements' by next to nothing, and Bi's in Bi₂Se₃ by over half.", "The line was fitted to shifts from −1.47 to +2.45 mm/s, so one outside that range may be further off."], "caution": "The crystal's structure or ground state is in some doubt; see the notes after the results.", "values": {"sites": {"Au": {"isomer_shift_mm_per_s": null, "quadrupole_splitting_mm_per_s": -0.77, "Vzz_1e21_V_per_m2": -7.25, "asymmetry": 0, "Vzz_axis": "along c (towards a neighbouring Au)"}}}, "structure": {"cell": {"a": 4.529, "c": 16.618}, "sites": [["Y", "2a", 0, 0, 0], ["Y", "2b", 0, 0, 0.25], ["Au", "4f", "1/3", "2/3", 0.1644], ["Sb", "4f", "1/3", "2/3", 0.6067]], "relaxed_in": "r²SCAN", "starting_structure": "a calculated one, made by putting other elements into a structure from the Materials Project or the Crystallography Open Database and relaxing it with the learned potential PET-OMat"}, "ground_state": {"method": "r²SCAN", "program": "dft", "energy_above_hull_meV_per_atom": 12, "magnetic_order": "none"}, "notes_on_the_results": {"notes": ["The parameters are for atoms at rest. Velocities are for the γ ray of 77.3 keV. The splitting has the sign of eQVzz, for the ground level's tabulated quadrupole moment Q of +547 mb (Stone, IAEA, INDC(NDS)-0833, 2021).", "At Au the isomer shift comes out as +3.12 mm/s.", "By Löwdin's projections in the DFT code, Au's d orbitals hold 9.64 electrons, and dxy + dx²−y² − (dxz + dyz)/2 − dz² is −0.05, with z along the axis of Vzz. These counts move charge from anions to cations, so they compare only between sites with like neighbours, and to about 0.03 electron. A positive imbalance makes Vzz more positive, but uneven p orbitals, which aren't counted, often outweigh it.", "The isomer shift is against a source in Pt, from the density at the nucleus by a straight line that is fitted to the measured shifts of 12 sites. It misses those by nearly a fifth of their range, so the shift isn't given as a value.", "The remaining notes are on the crystal's structure and ground state.", "The ground state's bands, in r²SCAN, touch or overlap only slightly, and that functional can close a real gap."]}, "run_times": {"this_property": ["r²SCAN single point with electric field gradients (12 atoms, 784 k-points): 88 s on 4 vCPUs (Intel Xeon).", "r²SCAN single point with electric field gradients on a coarser k-mesh as a check (12 atoms, 363 k-points): 62 s on 4 vCPUs (Intel Xeon).", "r²SCAN single point (12 atoms, 363 k-points): 27 s on 4 vCPUs (AMD EPYC).", "Together these used 12 vCPU-minutes."]}}